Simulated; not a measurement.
{"formula": "Bi2Sn3Te6", "space_group": "R-3m", "property": "spin–orbit splittings at the band edges", "method": {"name": "r²SCAN with spin–orbit coupling", "program": "dft", "known_error": "In our tests on 11 semiconductors with no atom heavier than tellurium, r²SCAN's split-off energies were typically 5% under the measured ones (in Carrier and Wei, arXiv:cond-mat/0403409), while its gaps are usually too narrow, and its spin splittings have had only one test against measurement (Sakano et al., arXiv:1205.3005)."}, "notes": ["The bands, and so the gap, were made self-consistent with spin–orbit coupling, with no atom moved.", "The remaining notes are on the crystal's structure and ground state.", "Without spin–orbit coupling, the gap in r²SCAN+rVV10 of a compound of Pb, Bi or Po can be far wider than the real one, as it is in PbTe and Bi₂Te₃.", "With spin–orbit coupling a gap in r²SCAN+rVV10 is usually too narrow, so it needn't be nearer the real one than the gap without."], "structure": {"cell": {"a": 4.439, "c": 64.201}, "sites": [["Bi", "6c", 0, 0, 0.4512], ["Sn", "3a", 0, 0, 0], ["Sn", "6c", 0, 0, 0.2756], ["Te", "6c", 0, 0, 0.0861], ["Te", "6c", 0, 0, 0.1893], ["Te", "6c", 0, 0, 0.3621]], "relaxed_in": "r²SCAN+rVV10", "starting_structure": "a calculated one, made by putting other elements into a structure from the Materials Project or the Crystallography Open Database and relaxing it with the learned potential PET-OMat"}, "values": {"r²SCAN_gap_without_the_coupling_eV": 0.47, "r²SCAN_gap_with_the_coupling_eV": 0.0}, "ground_state": {"method": "r²SCAN+rVV10", "program": "dft", "energy_above_hull_meV_per_atom": 3, "magnetic_order": "none"}, "notes_on_the_results": {"notes": ["With the coupling any gap is under 0.05 eV in this functional, so there are no band edges to tell of."]}, "run_times": {"this_property": ["r²SCAN single point, 2 runs (11 atoms): 8 s (25 k-points) and 15 s (169 k-points) on 4 vCPUs (AMD EPYC).", "r²SCAN single point with band energies (11 atoms, 100 k-points, bands at 58 k-points): 12 s on 16 vCPUs (AMD EPYC).", "r²SCAN single point with band energies, 2 runs (11 atoms, 100 k-points): 12 s (bands at 12 k-points) and 19 s (bands at 40 k-points) on 4 vCPUs (AMD EPYC).", "r²SCAN+SOC single point with band energies (11 atoms, 49 k-points, with a search for the band edges over many further k-points): 24 s on 16 vCPUs (AMD EPYC).", "Together these used 13 vCPU-minutes."]}}